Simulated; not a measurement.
{"material": "amorphous Mg₀.₇Ta₀.₃O₁.₄₅ on Ge", "family": "amorphous insulators on silicon, germanium and other cubic channels", "design": {"channel": "Ge", "host": "Mg", "guest": "Ta", "share": 0.3, "nitrogen": 0}, "what": "one periodic stack of amorphous Mg₀.₇Ta₀.₃O₁.₄₅ and Ge(001), with two interfaces", "formula": "Mg42Ta18Ge88O103", "method": "A stack is periodic, with two abrupt interfaces on Ge(001), and has no native oxide, interlayer, hydrogen or fixed charge. The insulator has just enough extra anions to take the electrons of the faces' cut bonds. The insulator was melted and quenched between the faces by the learned potential PET-MAD, with every mass set to 25 u, under restraints that keep the channel whole, its back bonds free of anions, the anions apart and the film unpolarised. Then r²SCAN relaxed it for up to about eight steps at one k-point, with the channel's inner planes held, and lined up the two sides by the potentials at their atoms. The insulator's edges are medians over 6 cells of the glass alone, which PET-MAD quenched and r²SCAN relaxed. They are from PBE0 with 1/ε∞ of exact exchange, in one snapshot of PET-MAD's zero-point and 300 K vibrations. The channel's edges are HSE06's at r²SCAN's lattice, with the valence edge raised as spin–orbit coupling raises r²SCAN's. The code is our DFT code, but for the channel's lattice and spin–orbit shift and the glass's ε∞, which are VASP's.", "check_against_measurements": {"summary": "This method failed its check, against internal photoemission from one group on 12 channels and photoemission from seven groups on silicon. Between channels, a change in the insulator's conduction edge over the channel's valence edge was 0.68 eV off (root mean square), where 0.5 was allowed and predicting no change gives 0.70. A change of insulator was 0.69 eV off for electrons, against 0.64, and 0.87 for holes, against 0.92. Without silica, both were about twice as far off as predicting no change. Against internal photoemission, the conduction edges of insulators other than silica lay 0.5 eV too low on silicon, on average, and 0.5 eV too high on germanium. Barriers for holes were 0.7 eV too high on average, and Al₂O₃'s and HfO₂'s on silicon 0.9 to 2.3 eV too high. Nine of the alloy channels weren't compared, SiGe among them. The channel's gap, which the barrier for electrons subtracts, is unchecked, as are the density, the permittivity and the bonds.", "properties": {}}, "caveats": ["The potential feels no long-range field, and it sets where the ions near the interface end up, and so the interface's dipole. Melting eight pairs again in r²SCAN moved their mean barriers by up to 0.7 eV, and the standard errors leave that out.", "A stack has a gap if r²SCAN gives it over 0.3 eV at its one k-point. The others are averaged in, and the mean is unsound if they are the majority.", "By our own rule, a cell is partly crystallised if its cations' strongest Bragg peak is over half a perfect crystal's. Glassy ones have 0.15 to 0.4 of it, and some lie between.", "The hybrid's gaps of these glasses can miss those of real films by about 2 eV either way. Silica's is 9.9 eV against a measured 8.9 (Afanas'ev and Stesmans, 2000)."], "this_stack": {"electron_barrier_ev": 2.702, "hole_barrier_ev": 2.923, "r2scan_gap_at_one_k_point_ev": 0.744}, "mean_of_all_stacks": {"electron_barrier_ev": 2.639, "hole_barrier_ev": 2.986, "percent_with_a_gap": 90.0}, "partly_crystallised": false, "strongest_bragg_peak_of_the_cations": 0.271, "mean_atom_of_the_channel_faces": {"bonds_to_insulator_anions": 2.062, "bonds_to_insulator_cations": 0.125, "bonds_along_the_face": 0.0, "share_with_under_four_bonds": 0.0}, "largest_force_left_ev_angstrom": 0.255, "quench_ps": 14.4, "structure_from_learned_potential": {"lattice_angstrom": [[11.361, 0.0, 0.0], [0.0, 11.361, 0.0], [0.0, 0.0, 32.842]], "sites_fractional": [["Ge", 0.9988, 0.9736, 0.4343], ["Ge", 0.242, 0.2857, 0.4417], ["Ge", 0.0167, 0.5207, 0.417], ["Ge", 0.222, 0.7192, 0.4366], ["Ge", 0.5033, 0.023, 0.4316], ["Ge", 0.7423, 0.2041, 0.4417], ["Ge", 0.4704, 0.4813, 0.4385], ["Ge", 0.7785, 0.7812, 0.4291], ["Ge", 0.1306, 0.3713, 0.3848], ["Ge", 0.3604, 0.1409, 0.3941], ["Ge", 0.1316, 0.8666, 0.39], ["Ge", 0.3724, 0.6211, 0.3922], ["Ge", 0.6279, 0.3665, 0.399], ["Ge", 0.8793, 0.1136, 0.3919], ["Ge", 0.6196, 0.8818, 0.3903], ["Ge", 0.8734, 0.6395, 0.382], ["Ge", 0.9962, 0.2449, 0.347], ["Ge", 0.2515, 0.0029, 0.3487], ["Ge", 0.0061, 0.7577, 0.3431], ["Ge", 0.2538, 0.5022, 0.345], ["Ge", 0.4997, 0.2538, 0.3497], ["Ge", 0.7501, 0.9997, 0.3465], ["Ge", 0.4983, 0.748, 0.3485], ["Ge", 0.7433, 0.4954, 0.3487], ["Ge", 0.125, 0.125, 0.3027], ["Ge", 0.375, 0.375, 0.3027], ["Ge", 0.125, 0.625, 0.3027], ["Ge", 0.375, 0.875, 0.3027], ["Ge", 0.625, 0.125, 0.3027], ["Ge", 0.875, 0.375, 0.3027], ["Ge", 0.625, 0.625, 0.3027], ["Ge", 0.875, 0.875, 0.3027], ["Ge", 0.0, 0.0, 0.2594], ["Ge", 0.25, 0.25, 0.2594], ["Ge", 0.0, 0.5, 0.2594], ["Ge", 0.25, 0.75, 0.2594], ["Ge", 0.5, 0.0, 0.2594], ["Ge", 0.75, 0.25, 0.2594], ["Ge", 0.5, 0.5, 0.2594], ["Ge", 0.75, 0.75, 0.2594], ["Ge", 0.125, 0.375, 0.2162], ["Ge", 0.375, 0.125, 0.2162], ["Ge", 0.125, 0.875, 0.2162], ["Ge", 0.375, 0.625, 0.2162], ["Ge", 0.625, 0.375, 0.2162], ["Ge", 0.875, 0.125, 0.2162], ["Ge", 0.625, 0.875, 0.2162], ["Ge", 0.875, 0.625, 0.2162], ["Ge", 0.0, 0.25, 0.173], ["Ge", 0.25, 0.0, 0.173], ["Ge", 0.0, 0.75, 0.173], ["Ge", 0.25, 0.5, 0.173], ["Ge", 0.5, 0.25, 0.173], ["Ge", 0.75, 0.0, 0.173], ["Ge", 0.5, 0.75, 0.173], ["Ge", 0.75, 0.5, 0.173], ["Ge", 0.125, 0.125, 0.1297], ["Ge", 0.375, 0.375, 0.1297], ["Ge", 0.125, 0.625, 0.1297], ["Ge", 0.375, 0.875, 0.1297], ["Ge", 0.625, 0.125, 0.1297], ["Ge", 0.875, 0.375, 0.1297], ["Ge", 0.625, 0.625, 0.1297], ["Ge", 0.875, 0.875, 0.1297], ["Ge", 0.9971, 0.9986, 0.0853], ["Ge", 0.2494, 0.2582, 0.0854], ["Ge", 0.0075, 0.4963, 0.083], ["Ge", 0.2497, 0.7531, 0.0877], ["Ge", 0.4995, 0.0001, 0.0879], ["Ge", 0.7576, 0.2444, 0.0856], ["Ge", 0.5074, 0.4907, 0.0855], ["Ge", 0.7631, 0.7422, 0.0868], ["Ge", 0.1385, 0.382, 0.0353], ["Ge", 0.383, 0.136, 0.0465], ["Ge", 0.1312, 0.8807, 0.0443], ["Ge", 0.3759, 0.6255, 0.0478], ["Ge", 0.651, 0.3775, 0.0412], ["Ge", 0.8762, 0.1185, 0.0386], ["Ge", 0.6359, 0.876, 0.0503], ["Ge", 0.8958, 0.6298, 0.039], ["Ge", 0.0233, 0.2302, 0.9973], ["Ge", 0.2438, 0.0263, 0.0059], ["Ge", 0.0402, 0.7474, 0.995], ["Ge", 0.2602, 0.5423, 0.9923], ["Ge", 0.5332, 0.2274, 0.0033], ["Ge", 0.7261, 0.9971, 0.9978], ["Ge", 0.5224, 0.7387, 0.011], ["Ge", 0.7572, 0.5315, 0.9906], ["O", 0.6981, 0.3526, 0.6854], ["O", 0.5291, 0.2293, 0.6263], ["O", 0.8646, 0.2896, 0.7713], ["Mg", 0.5832, 0.6892, 0.5091], ["O", 0.2301, 0.8815, 0.5537], ["Mg", 0.0758, 0.8271, 0.6169], ["O", 0.1615, 0.141, 0.8105], ["Ta", 0.3063, 0.8134, 0.8474], ["O", 0.1389, 0.1261, 0.9798], ["Mg", 0.1795, 0.7806, 0.7501], ["Mg", 0.2938, 0.9917, 0.5955], ["O", 0.494, 0.9983, 0.7621], ["O", 0.5795, 0.6181, 0.9122], ["Mg", 0.0963, 0.4885, 0.7694], ["O", 0.0782, 0.0343, 0.475], ["Mg", 0.0508, 0.0267, 0.8409], ["O", 0.1581, 0.842, 0.8672], ["O", 0.431, 0.9606, 0.4734], ["O", 0.2453, 0.7793, 0.4857], ["O", 0.5554, 0.612, 0.5614], ["O", 0.5544, 0.8405, 0.5428], ["O", 0.4211, 0.8724, 0.8879], ["O", 0.3288, 0.1611, 0.6141], ["Ta", 0.6068, 0.9727, 0.7174], ["O", 0.472, 0.5643, 0.6853], ["O", 0.4668, 0.2178, 0.837], ["O", 0.2561, 0.5525, 0.5258], ["O", 0.8161, 0.6167, 0.9481], ["O", 0.0023, 0.2945, 0.6456], ["Mg", 0.5808, 0.3808, 0.8333], ["Mg", 0.7049, 0.8937, 0.8091], ["O", 0.828, 0.1455, 0.6235], ["O", 0.5122, 0.8027, 0.961], ["Ta", 0.503, 0.7637, 0.5916], ["O", 0.3104, 0.739, 0.7929], ["Mg", 0.0665, 0.3829, 0.6887], ["Mg", 0.4321, 0.7103, 0.9153], ["O", 0.038, 0.4135, 0.5681], ["O", 0.0179, 0.4045, 0.8152], ["O", 0.2616, 0.7143, 0.7001], ["O", 0.3285, 0.1274, 0.8907], ["O", 0.3673, 0.194, 0.7674], ["Mg", 0.7348, 0.2784, 0.7353], ["Ta", 0.3139, 0.5598, 0.701], ["O", 0.2328, 0.9359, 0.7307], ["Mg", 0.6974, 0.269, 0.6349], ["O", 0.5945, 0.0854, 0.984], ["O", 0.3075, 0.975, 0.9607], ["O", 0.9538, 0.2855, 0.9549], ["O", 0.9981, 0.785, 0.7366], ["O", 0.8157, 0.1364, 0.916], ["O", 0.332, 0.6604, 0.8698], ["Ta", 0.9449, 0.6696, 0.6999], ["Ta", 0.6417, 0.6121, 0.796], ["O", 0.8839, 0.8749, 0.4532], ["Ta", 0.3989, 0.1832, 0.6663], ["Mg", 0.0057, 0.1783, 0.4997], ["O", 0.6378, 0.5756, 0.7414], ["Mg", 0.1339, 0.0333, 0.6905], ["Mg", 0.9041, 0.5641, 0.9009], ["Ta", 0.7081, 0.1004, 0.8731], ["O", 0.0856, 0.5535, 0.8991], ["O", 0.5894, 0.1479, 0.5454], ["O", 0.4194, 0.8802, 0.6205], ["Mg", 0.3356, 0.5615, 0.8149], ["O", 0.9568, 0.9894, 0.6841], ["O", 0.5966, 0.3172, 0.7749], ["O", 0.7081, 0.2682, 0.8614], ["O", 0.5006, 0.397, 0.8883], ["Mg", 0.608, 0.6834, 0.6912], ["O", 0.1875, 0.9377, 0.6426], ["Mg", 0.0956, 0.7247, 0.9064], ["Mg", 0.2705, 0.05, 0.7724], ["O", 0.2161, 0.4585, 0.6744], ["Ta", 0.0997, 0.4193, 0.866], ["Ta", 0.9484, 0.2909, 0.5928], ["O", 0.636, 0.1371, 0.733], ["O", 0.3437, 0.9563, 0.8176], ["O", 0.0053, 0.8138, 0.9485], ["Mg", 0.4627, 0.229, 0.9026], ["Ta", 0.5316, 0.4753, 0.9349], ["O", 0.3507, 0.6864, 0.5833], ["Ta", 0.8316, 0.5525, 0.4874], ["O", 0.9966, 0.5226, 0.719], ["O", 0.0404, 0.0342, 0.9003], ["O", 0.7288, 0.6877, 0.472], ["Mg", 0.4456, 0.034, 0.8574], ["O", 0.504, 0.5337, 0.8125], ["Ta", 0.8449, 0.9961, 0.6439], ["Mg", 0.1869, 0.393, 0.5331], ["O", 0.9405, 0.7143, 0.8709], ["O", 0.9439, 0.6123, 0.5179], ["O", 0.8162, 0.5864, 0.5948], ["Mg", 0.5638, 0.4282, 0.7089], ["Mg", 0.3314, 0.8827, 0.6771], ["O", 0.374, 0.0764, 0.5449], ["Mg", 0.4715, 0.9649, 0.9404], ["Mg", 0.4466, 0.8345, 0.771], ["Mg", 0.6865, 0.7371, 0.9438], ["O", 0.1648, 0.6597, 0.9735], ["O", 0.2463, 0.1718, 0.692], ["O", 0.9818, 0.9028, 0.8058], ["O", 0.3805, 0.5459, 0.9537], ["Mg", 0.9734, 0.5758, 0.5756], ["O", 0.7297, 0.4966, 0.8253], ["O", 0.3391, 0.3339, 0.5519], ["O", 0.2461, 0.4217, 0.8383], ["O", 0.7424, 0.9292, 0.7495], ["O", 0.1112, 0.3231, 0.7459], ["O", 0.8899, 0.8714, 0.6103], ["O", 0.08, 0.6492, 0.7957], ["Mg", 0.7901, 0.7233, 0.6245], ["O", 0.0958, 0.6969, 0.5758], ["O", 0.9122, 0.3975, 0.885], ["O", 0.4999, 0.5567, 0.4836], ["O", 0.5222, 0.8223, 0.7149], ["O", 0.6203, 0.6201, 0.9922], ["O", 0.9448, 0.1755, 0.8359], ["O", 0.8181, 0.2201, 0.4883], ["O", 0.6222, 0.0587, 0.8209], ["Mg", 0.9204, 0.945, 0.7445], ["O", 0.8024, 0.7185, 0.7979], ["Mg", 0.2804, 0.3046, 0.7326], ["O", 0.6167, 0.7352, 0.6315], ["Mg", 0.1981, 0.0653, 0.9216], ["O", 0.3623, 0.3776, 0.4571], ["Mg", 0.8991, 0.9409, 0.9177], ["O", 0.1486, 0.2831, 0.4849], ["O", 0.462, 0.0395, 0.6833], ["Mg", 0.436, 0.484, 0.5382], ["O", 0.2827, 0.5041, 0.7548], ["O", 0.9977, 0.1733, 0.5585], ["Ta", 0.5251, 0.1666, 0.7822], ["O", 0.7385, 0.4559, 0.5165], ["O", 0.5655, 0.0773, 0.9024], ["O", 0.557, 0.3663, 0.5597], ["O", 0.784, 0.9508, 0.8646], ["O", 0.6901, 0.422, 0.9512], ["O", 0.6215, 0.1052, 0.4558], ["O", 0.1114, 0.611, 0.447], ["Mg", 0.8009, 0.3154, 0.922], ["Mg", 0.9814, 0.196, 0.8984], ["O", 0.5782, 0.7705, 0.8057], ["O", 0.9134, 0.4514, 0.4514], ["O", 0.0093, 0.092, 0.7495], ["O", 0.0155, 0.6963, 0.6518], ["Mg", 0.6841, 0.4939, 0.5749], ["Mg", 0.5222, 0.006, 0.5235], ["Ta", 0.451, 0.2224, 0.571], ["Mg", 0.2767, 0.2329, 0.8441], ["Ta", 0.9562, 0.7432, 0.8152], ["Mg", 0.2703, 0.9654, 0.5036], ["O", 0.7583, 0.9022, 0.9561], ["O", 0.4257, 0.3228, 0.6984], ["O", 0.7887, 0.6957, 0.6862], ["O", 0.479, 0.3016, 0.9593], ["Mg", 0.699, 0.2787, 0.5344], ["O", 0.6983, 0.9642, 0.6661], ["Ta", 0.0142, 0.2216, 0.7824], ["O", 0.1352, 0.2767, 0.8899], ["Mg", 0.8411, 0.3581, 0.8295], ["Ta", 0.2302, 0.7092, 0.5448], ["O", 0.7855, 0.3352, 0.5857]]}, "structure_after_r2scan": {"lattice_angstrom": [[11.361, 0.0, 0.0], [0.0, 11.361, 0.0], [0.0, 0.0, 32.842]], "sites_fractional": [["Ge", 0.9913, 0.9713, 0.4326], ["Ge", 0.2395, 0.2838, 0.4394], ["Ge", 0.013, 0.5194, 0.4168], ["Ge", 0.22, 0.7148, 0.4361], ["Ge", 0.5029, 0.0212, 0.4308], ["Ge", 0.74, 0.2055, 0.4394], ["Ge", 0.4679, 0.4779, 0.4368], ["Ge", 0.7722, 0.7788, 0.4281], ["Ge", 0.1268, 0.3723, 0.3839], ["Ge", 0.3586, 0.1366, 0.3939], ["Ge", 0.1289, 0.8644, 0.3905], ["Ge", 0.3709, 0.6191, 0.3918], ["Ge", 0.6264, 0.3663, 0.3988], ["Ge", 0.8768, 0.114, 0.3908], ["Ge", 0.6166, 0.8802, 0.3895], ["Ge", 0.8707, 0.638, 0.3821], ["Ge", 0.995, 0.244, 0.3458], ["Ge", 0.2495, 0.0002, 0.348], ["Ge", 0.0048, 0.756, 0.343], ["Ge", 0.2524, 0.5018, 0.3443], ["Ge", 0.4979, 0.2523, 0.3494], ["Ge", 0.7487, 0.998, 0.3457], ["Ge", 0.4966, 0.7461, 0.3474], ["Ge", 0.7421, 0.4941, 0.348], ["Ge", 0.125, 0.125, 0.3027], ["Ge", 0.375, 0.375, 0.3027], ["Ge", 0.125, 0.625, 0.3027], ["Ge", 0.375, 0.875, 0.3027], ["Ge", 0.625, 0.125, 0.3027], ["Ge", 0.875, 0.375, 0.3027], ["Ge", 0.625, 0.625, 0.3027], ["Ge", 0.875, 0.875, 0.3027], ["Ge", 0.0, 0.0, 0.2594], ["Ge", 0.25, 0.25, 0.2594], ["Ge", 0.0, 0.5, 0.2594], ["Ge", 0.25, 0.75, 0.2594], ["Ge", 0.5, 0.0, 0.2594], ["Ge", 0.75, 0.25, 0.2594], ["Ge", 0.5, 0.5, 0.2594], ["Ge", 0.75, 0.75, 0.2594], ["Ge", 0.125, 0.375, 0.2162], ["Ge", 0.375, 0.125, 0.2162], ["Ge", 0.125, 0.875, 0.2162], ["Ge", 0.375, 0.625, 0.2162], ["Ge", 0.625, 0.375, 0.2162], ["Ge", 0.875, 0.125, 0.2162], ["Ge", 0.625, 0.875, 0.2162], ["Ge", 0.875, 0.625, 0.2162], ["Ge", 0.0, 0.25, 0.173], ["Ge", 0.25, 0.0, 0.173], ["Ge", 0.0, 0.75, 0.173], ["Ge", 0.25, 0.5, 0.173], ["Ge", 0.5, 0.25, 0.173], ["Ge", 0.75, 0.0, 0.173], ["Ge", 0.5, 0.75, 0.173], ["Ge", 0.75, 0.5, 0.173], ["Ge", 0.125, 0.125, 0.1297], ["Ge", 0.375, 0.375, 0.1297], ["Ge", 0.125, 0.625, 0.1297], ["Ge", 0.375, 0.875, 0.1297], ["Ge", 0.625, 0.125, 0.1297], ["Ge", 0.875, 0.375, 0.1297], ["Ge", 0.625, 0.625, 0.1297], ["Ge", 0.875, 0.875, 0.1297], ["Ge", 0.9965, 0.9976, 0.0854], ["Ge", 0.247, 0.2599, 0.0856], ["Ge", 0.0034, 0.501, 0.0832], ["Ge", 0.247, 0.7554, 0.0872], ["Ge", 0.4958, 0.0029, 0.0883], ["Ge", 0.7535, 0.247, 0.0855], ["Ge", 0.5064, 0.4918, 0.0855], ["Ge", 0.7602, 0.744, 0.086], ["Ge", 0.1298, 0.3822, 0.0361], ["Ge", 0.3767, 0.1357, 0.0459], ["Ge", 0.1267, 0.8802, 0.0415], ["Ge", 0.3742, 0.6261, 0.048], ["Ge", 0.6458, 0.3781, 0.0394], ["Ge", 0.8702, 0.1166, 0.04], ["Ge", 0.6285, 0.8767, 0.0503], ["Ge", 0.8897, 0.6295, 0.0365], ["Ge", 0.0079, 0.2352, 0.9991], ["Ge", 0.2325, 0.0348, 0.0041], ["Ge", 0.0344, 0.745, 0.992], ["Ge", 0.2529, 0.541, 0.9951], ["Ge", 0.5267, 0.2267, 0.0025], ["Ge", 0.7188, 0.9966, 0.9985], ["Ge", 0.5176, 0.7389, 0.0105], ["Ge", 0.7506, 0.5316, 0.9869], ["O", 0.6962, 0.3447, 0.6843], ["O", 0.5236, 0.2256, 0.6258], ["O", 0.8637, 0.2823, 0.7698], ["Mg", 0.575, 0.6844, 0.5086], ["O", 0.229, 0.8725, 0.5532], ["Mg", 0.0647, 0.8172, 0.6184], ["O", 0.1539, 0.1301, 0.8083], ["Ta", 0.2858, 0.804, 0.8438], ["O", 0.1249, 0.1354, 0.9808], ["Mg", 0.1838, 0.7679, 0.7483], ["Mg", 0.287, 0.9836, 0.5958], ["O", 0.4922, 0.9937, 0.7638], ["O", 0.5599, 0.616, 0.9117], ["Mg", 0.0937, 0.481, 0.7697], ["O", 0.0678, 0.0322, 0.4735], ["Mg", 0.0373, 0.0137, 0.8399], ["O", 0.1242, 0.8286, 0.8521], ["O", 0.4343, 0.958, 0.4734], ["O", 0.2452, 0.7729, 0.4854], ["O", 0.5459, 0.6043, 0.5605], ["O", 0.5466, 0.8326, 0.5437], ["O", 0.3881, 0.8656, 0.8882], ["O", 0.3238, 0.1531, 0.6143], ["Ta", 0.6029, 0.9657, 0.7157], ["O", 0.4713, 0.5543, 0.6845], ["O", 0.48, 0.1995, 0.8379], ["O", 0.2521, 0.5463, 0.5253], ["O", 0.8055, 0.6106, 0.9426], ["O", 0.0002, 0.2929, 0.6437], ["Mg", 0.5842, 0.3766, 0.8343], ["Mg", 0.7311, 0.9007, 0.8081], ["O", 0.8267, 0.1386, 0.6211], ["O", 0.4939, 0.8, 0.9606], ["Ta", 0.4953, 0.7538, 0.5922], ["O", 0.3229, 0.7303, 0.792], ["Mg", 0.0624, 0.3788, 0.6882], ["Mg", 0.4093, 0.7046, 0.9156], ["O", 0.0279, 0.4083, 0.5649], ["O", 0.0189, 0.3944, 0.816], ["O", 0.2615, 0.7016, 0.6989], ["O", 0.3139, 0.1395, 0.8853], ["O", 0.3628, 0.1935, 0.7732], ["Mg", 0.7342, 0.27, 0.7339], ["Ta", 0.3141, 0.5472, 0.7008], ["O", 0.2275, 0.9254, 0.7292], ["Mg", 0.6937, 0.2621, 0.6338], ["O", 0.5928, 0.0886, 0.9831], ["O", 0.2969, 0.0007, 0.9574], ["O", 0.9279, 0.2841, 0.9582], ["O", 0.9982, 0.7839, 0.7381], ["O", 0.806, 0.1261, 0.9157], ["O", 0.3101, 0.6547, 0.8692], ["Ta", 0.9367, 0.6649, 0.7032], ["Ta", 0.6499, 0.6024, 0.796], ["O", 0.8753, 0.8746, 0.4513], ["Ta", 0.3948, 0.176, 0.6665], ["Mg", 0.9993, 0.1768, 0.4979], ["O", 0.6348, 0.5633, 0.7418], ["Mg", 0.1257, 0.0261, 0.6907], ["Mg", 0.8789, 0.55, 0.8922], ["Ta", 0.6928, 0.0914, 0.8735], ["O", 0.071, 0.5472, 0.8962], ["O", 0.5845, 0.1412, 0.5455], ["O", 0.4128, 0.8721, 0.6206], ["Mg", 0.3356, 0.5483, 0.8158], ["O", 0.9472, 0.9788, 0.6818], ["O", 0.6002, 0.3101, 0.7756], ["O", 0.7, 0.264, 0.8657], ["O", 0.4868, 0.3946, 0.8859], ["Mg", 0.604, 0.6744, 0.6922], ["O", 0.1786, 0.9301, 0.642], ["Mg", 0.0664, 0.7199, 0.8984], ["Mg", 0.2727, 0.0415, 0.7691], ["O", 0.2164, 0.4462, 0.6742], ["Ta", 0.0944, 0.4063, 0.8683], ["Ta", 0.9431, 0.2844, 0.5914], ["O", 0.6293, 0.1319, 0.7308], ["O", 0.3322, 0.9483, 0.8169], ["O", 0.997, 0.8063, 0.9447], ["Mg", 0.4537, 0.2259, 0.9004], ["Ta", 0.517, 0.4698, 0.9331], ["O", 0.3413, 0.6777, 0.5852], ["Ta", 0.8227, 0.549, 0.4842], ["O", 0.9937, 0.5169, 0.7195], ["O", 0.0329, 0.032, 0.8994], ["O", 0.7186, 0.686, 0.4704], ["Mg", 0.4168, 0.0255, 0.86], ["O", 0.5072, 0.5315, 0.8132], ["Ta", 0.8364, 0.988, 0.6415], ["Mg", 0.1806, 0.387, 0.5321], ["O", 0.9225, 0.697, 0.8627], ["O", 0.9324, 0.6127, 0.515], ["O", 0.8089, 0.5803, 0.5934], ["Mg", 0.5631, 0.4199, 0.7086], ["Mg", 0.3199, 0.8719, 0.6762], ["O", 0.3691, 0.0681, 0.5452], ["Mg", 0.455, 0.9588, 0.9404], ["Mg", 0.4645, 0.8242, 0.7743], ["Mg", 0.6767, 0.7343, 0.9413], ["O", 0.1591, 0.6538, 0.9743], ["O", 0.2456, 0.1609, 0.694], ["O", 0.932, 0.9022, 0.8048], ["O", 0.3671, 0.5345, 0.9551], ["Mg", 0.963, 0.57, 0.5719], ["O", 0.7334, 0.4895, 0.8293], ["O", 0.3321, 0.325, 0.5511], ["O", 0.2436, 0.4059, 0.8403], ["O", 0.7393, 0.925, 0.7464], ["O", 0.1099, 0.317, 0.7455], ["O", 0.8805, 0.8611, 0.609], ["O", 0.0927, 0.6471, 0.792], ["Mg", 0.7836, 0.7124, 0.6256], ["O", 0.0878, 0.6894, 0.5759], ["O", 0.9067, 0.3787, 0.8846], ["O", 0.494, 0.5523, 0.4823], ["O", 0.5233, 0.8144, 0.7168], ["O", 0.62, 0.6289, 0.9908], ["O", 0.9389, 0.1684, 0.8339], ["O", 0.813, 0.2195, 0.4866], ["O", 0.6535, 0.0661, 0.8156], ["Mg", 0.9143, 0.9424, 0.7421], ["O", 0.8222, 0.6787, 0.7862], ["Mg", 0.2799, 0.2972, 0.7335], ["O", 0.6086, 0.7229, 0.6319], ["Mg", 0.1821, 0.1041, 0.9199], ["O", 0.3619, 0.372, 0.4547], ["Mg", 0.888, 0.9475, 0.9191], ["O", 0.1453, 0.28, 0.4824], ["O", 0.4566, 0.0316, 0.6831], ["Mg", 0.4292, 0.4761, 0.5368], ["O", 0.2845, 0.4925, 0.755], ["O", 0.9959, 0.1689, 0.5567], ["Ta", 0.5304, 0.1588, 0.7823], ["O", 0.7313, 0.4542, 0.5145], ["O", 0.5473, 0.0613, 0.9008], ["O", 0.5509, 0.3589, 0.5576], ["O", 0.7696, 0.9419, 0.8692], ["O", 0.6755, 0.4216, 0.9493], ["O", 0.6198, 0.1078, 0.453], ["O", 0.1111, 0.6057, 0.4465], ["Mg", 0.7854, 0.3068, 0.9223], ["Mg", 0.9636, 0.1919, 0.896], ["O", 0.607, 0.7657, 0.8055], ["O", 0.9107, 0.4457, 0.4504], ["O", 0.009, 0.0857, 0.7457], ["O", 0.0074, 0.6924, 0.6553], ["Mg", 0.6779, 0.488, 0.5734], ["Mg", 0.5187, 0.9974, 0.5252], ["Ta", 0.4451, 0.2156, 0.5707], ["Mg", 0.2868, 0.2281, 0.8327], ["Ta", 0.9586, 0.7356, 0.8089], ["Mg", 0.2736, 0.9562, 0.5038], ["O", 0.7508, 0.8983, 0.9579], ["O", 0.4248, 0.3135, 0.6996], ["O", 0.782, 0.6894, 0.687], ["O", 0.4728, 0.2946, 0.9572], ["Mg", 0.6931, 0.2727, 0.5327], ["O", 0.6886, 0.9589, 0.6638], ["Ta", 0.0134, 0.2122, 0.7805], ["O", 0.1194, 0.2711, 0.8985], ["Mg", 0.8393, 0.341, 0.8289], ["Ta", 0.2239, 0.7016, 0.5456], ["O", 0.7803, 0.3289, 0.5839]]}, "definitions": "The barrier for holes is the channel's valence edge less the insulator's, and that for electrons is the insulator's conduction edge less the channel's. By our own rule, the glass's valence edge passes over one filled level for every 20 anions, which in oxides usually puts it 0.2 to 0.7 eV under the highest, and with nitrogen can put it further. Its conduction edge passes over up to as many empty levels that are spread over fewer than ten atoms.", "run_times": ["r²SCAN and HSE06 on the channel's crystal in our DFT code (8 atoms): 44 s on 16 vCPUs (Intel Xeon).", "melt, quench and vibrations of the glass with PET-MAD, 6 runs (115 atoms): 2,219 to 2,625 s each on 4 vCPUs (AMD EPYC).", "r²SCAN relaxation of the glass in our DFT code, 6 runs (115 atoms): 159 to 523 s each on 16 vCPUs (AMD EPYC).", "levels of the glass in our DFT code, once with HSE06 and twice with dielectric-dependent PBE0, 6 runs (115 atoms): 299 to 588 s each on 16 vCPUs (AMD EPYC).", "melt and quench of the insulator on the channel with PET-MAD, 10 runs (251 atoms): 782 to 1,534 s each on 16 vCPUs (AMD EPYC, Intel Xeon).", "r²SCAN relaxation of the stack in our DFT code, 10 runs (251 atoms): 276 to 658 s each on 16 vCPUs (AMD EPYC, Intel Xeon)."]}